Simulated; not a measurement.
{"reaction": "[Zr(OH)₂(H₂O)₆]²⁺ + C₆H₈O₇ ⇌ [Zr(C₆H₆O₇)(H₂O)₅]²⁺ + 3 H₂O", "what": "Exchange of hydroxide, oxide or water for C₆H₈O₇, to give Zr(IV) with 1 × citrate, at a net charge of +2", "ligand": {"name": "citrate", "as_a_neutral_molecule": "C₆H₈O₇", "SMILES_without_its_movable_protons,_and_with_its_donors_numbered": "[O-:1]C(CC([O-:4])=[O:5])(CC([O-:6])=[O:7])C([O-:2])=[O:3]"}, "about": "An equilibrium in water at 25 °C and infinite dilution, of the sort that decides what wet etches, cleans and polishes dissolve and keep in solution. A complex here has one central atom, and is given in its lowest form found, with whatever number of bound waters that has. Ions and ligands are crossed to fill series, so many of these species would really precipitate, polymerise or react further, or form too slowly to be seen, and none of that is considered.", "series": ["Exchange of hydroxide, oxide or water for C₆H₈O₇, to give M(IV) with 1 × citrate, at a net charge of +2", "Exchange of hydroxide, oxide or water for L, with a charge of 0, to give Zr(IV) with 1 × L, at a net charge of +2", "Exchange of hydroxide, oxide or water for C₆H₈O₇, to give Zr(IV) with n × citrate, at a net charge of +2", "Exchange of hydroxide, oxide or water for C₆H₈O₇, to give Zr(IV) with 1 × citrate, at a net charge of q"], "method": {"solvent": "There are two models of the water, both inside a continuum. The fuller one gives each solute 12 explicit outer waters, beyond any that are bound to its centre. The other has no outer waters. The continuum has no hydrogen bonds, and hydrates small or highly charged ions too weakly, so without outer waters a reaction that neutralises charge is often too favourable by many powers of ten.", "structures": "The learned potential OrbMol-v2, with a cheap continuum and corrections from DFT, searched the number of bound waters, the donors, the protons' places, the shape and the conformation. The lowest forms were then relaxed in B3LYP-D4 by PySCF, in C-PCM water with SMD's radii, with def2-SVP on H to F, def2-TZVP on heavier atoms (less the main groups' f functions), and diffuse functions on N, chalcogens and halogens. They were ranked by their free energy in ωB97M-V, the main method, less 8 kJ/mol for each bound water, which is our estimate of its gain from outer waters. The lowest was given outer waters, as were any close second and any likely form with one or two more bound waters, which may last only among outer ones. The lowest of those was then taken, by that method and the potential's vibrations, or by DFT's own where those were in doubt. It's used in every method. The model with no outer waters uses the form from which that cluster was begun, which needn't be its own lowest. Except under its clusters, a species is described below as it is with no outer waters.", "outer_waters": "The learned potential searched about 250 arrangements of the outer waters on that form, and B3LYP-D4 relaxed the whole of the likeliest cluster in which the solute keeps its protons and ligands. Its vibrations are from one-sided differences of DFT's forces, less the potential's estimate of their anharmonic error. A solute X has the chemical potential of X(H₂O)₁₂, less that of (H₂O)₁₂ at a twelfth of the liquid's concentration. One minimum so stands for the liquid's many arrangements. Bound waters may come off as it relaxes, which leaves more than 12 outer ones, and those further ones are subtracted at water's own chemical potential. The solute's conformation isn't searched again among the waters, so it may keep an inner hydrogen bond that they would really open. A free ligand, or an ion with only water's ligands, usually has the mean of two or three independent searches. Any CCSD(T) value with outer waters is ωB97M-V's, plus what CCSD(T) changes in the reaction without them, in which each proton is for this counted as H₃O⁺ less H₂O. There is none if a species has another form among the waters.", "free_energies": "All methods share the terms for nuclear motion: a rigid rotor with B3LYP-D4's unscaled harmonic vibrations, from differences of its forces, with Grimme's free-rotor entropy for modes under about 100 cm⁻¹. Small imaginary wavenumbers, which waters' nearly free turns often give, count as real. The terms include the spin's multiplicity and the symmetry number, which for a complex and its clusters is that of its donors on the nearest ideal polyhedron, halved if it's chiral and its ligand isn't. A linear complex has the whole molecule's, if that is larger. Other forms, conformers and orbital degeneracy aren't counted. Solutes are at 1 mol/L, and water is the pure liquid.", "stand_ins": "So it searched again, with a closed-shell element standing in for the centre, for the outer waters of [Zr(OH)₂(H₂O)₆]²⁺, and for the outer waters of [Zr(C₆H₆O₇)(H₂O)₅]²⁺. DFT relaxed both results with the real element, and the second was taken if it was clearly lower or a new form.", "open_forms": "Where one of the free ligand's lowest forms was closed by a hydrogen bond from an acidic OH, its open conformers were searched too, and the lowest was also given outer waters, unless it lay far higher.", "energies": "Final energies are single points by PySCF, in the def2-TZVPD basis with density fitting, in SMD's continuum of water at 25 °C, with SMD18's radii for Br and I and at least 2 Å for each metal. Elements past Kr have def2's scalar-relativistic core potentials, and there is no other relativity, no spin–orbit coupling and no counterpoise correction. The second continuum is C-PCM, with 1.2 times the van der Waals radii (1.32 Å for H, and at least 2.4 Å for metals) and no surface tensions. The values in a vacuum are on the same structures. There most ions with two or more negative charges don't bind their last electrons, which only the basis holds in. ", "water": "With outer waters, a water molecule's chemical potential is the step from (H₂O)₁₂ to (H₂O)₁₃, by the means of about 16 searches of each. Without them, it's that of one molecule in the continuum, at 55.34 mol/L.", "properties": "Charges, spins and Wiberg's bond orders are of ωB97M-V's orbitals in SMD, in intrinsic atomic orbitals that are built on the free atoms' Hartree–Fock orbitals. The frontier levels are that calculation's too, where the lowest empty one is often a diffuse state, and the dipole is about the centre of mass.", "tests": "Of 464 species that were searched again with twice the starts, 13 came out over 14 kJ/mol lower with outer waters, which is 2.5 powers of ten in a constant, and 13 as much higher. The largest fall was 25 kJ/mol. Of 925 searches of outer waters on ions that had several, 1 ended over 25 kJ/mol above their middle one, or the lower of two. Such a stray is left out, but wouldn't be noticed in a complex with a ligand, which nearly always has only one. In 189 reactions with no outer waters, ωB97M-V/def2-QZVPPD was 2.9 kJ/mol from the main method on average (4.2% of their free energies' mean size). In 189 reactions with no outer waters, ωB97M-V by Psi4 was 0.9 kJ/mol from the main method on average (1.3% of their free energies' mean size).", "runs": "The runs below include those on rival forms, whose warnings needn't apply to the forms that are used."}, "results": [{"model": "with 12 outer waters", "equation": "[Zr(OH)₂(H₂O)₆]²⁺ + C₆H₈O₇ ⇌ [Zr(C₆H₆O₇)(H₂O)₅]²⁺ + 3 H₂O", "known_error": "We found too few measured constants of this sort to check it. As a rough guide, this is the check of our binding constants. Against 553 binding constants that were measured, or follow from measured constants, ωB97M-V's values with 12 outer waters were 2.5 powers of ten off on average (50% of their mean size), with a mean error of +1.8.", "scatter": "Independent searches of one solute's outer waters scatter by about 6 kJ/mol, which here is a standard deviation of about 1.4 in the value.", "log₁₀ K of exchange": {"ωB97M-V": 6.0, "PBE0-D3(BJ)": 9.7, "r²SCAN-D4": 6.4}, "agreement": "The 3 methods agree in sign, and span 3.7, or 62% of ωB97M-V's value. They share the structures and the model of the water, whose errors aren't in that spread."}, {"model": "with no outer waters", "equation": "[Zr(OH)₂(H₂O)₆]²⁺ + C₆H₈O₇ ⇌ [Zr(C₆H₆O₇)(H₂O)₅]²⁺ + 3 H₂O", "known_error": "We found too few measured constants of this sort to check it. As a rough guide, this is the check of our binding constants. Against 553 binding constants that were measured, or follow from measured constants, ωB97M-V's values with no outer waters were 9.3 powers of ten off on average (185% of their mean size), with a mean error of +9.3.", "log₁₀ K of exchange": {"ωB97M-V": 11.3, "PBE0-D3(BJ)": 12.3, "r²SCAN-D4": 10.6, "LC-ωPBE-D3(BJ)": 13.2}, "agreement": "The 4 methods agree in sign, and span 2.6, or 23% of ωB97M-V's value. They share the structures and the model of the water, whose errors aren't in that spread.", "in_another_continuum": {"ωB97M-V in C-PCM": 10.7}}], "free_energy's_parts_kJ_per_mol": {"ωB97M-V energy in a vacuum": -84.8, "ωB97M-V SMD solvation": 53.5, "B3LYP-D4 nuclear motion, with spin and symmetry": -33.4, "total with no outer waters": -64.7, "ωB97M-V change to the model with outer waters": 30.3, "total with 12 outer waters": -34.4}, "species": [{"species": "[Zr(OH)₂(H₂O)₆]²⁺", "spin": "singlet", "coordination_number": 8, "shape": "dodecahedral", "bonds_to_the_centre": [{"donor": "OH", "B3LYP-D4_lengths_Å": [1.996, 2.001], "ωB97M-V_bond_orders": [0.89, 0.87]}, {"donor": "H₂O", "B3LYP-D4_lengths_Å": [2.3, 2.323, 2.332, 2.338, 2.381, 2.392], "ωB97M-V_bond_orders": [0.33, 0.32, 0.32, 0.32, 0.28, 0.27]}], "ωB97M-V_charges_e": {"Zr": 1.77, "H₂O, on average": 0.18, "OH, on average": -0.44}, "most_positive_proton": {"on": "O", "ωB97M-V_charge_e": 0.444, "B3LYP-D4_bond_length_Å": 0.972}, "ωB97M-V_levels_eV": {"highest filled": -11.054, "lowest empty": 0.344}, "ωB97M-V_dipole_D": 14.17, "ωB97M-V_SMD_solvation_energy_kJ_per_mol": -979.8, "B3LYP-D4_zero_point_energy_kJ_per_mol": 458.8, "symmetry_number": 1.0, "searched": {"relaxations by the learned potential": 264, "constitutions ranked by DFT": 17, "forms that DFT began to relax": 6}, "other_forms": [{"form": "[Zr(OH)₂(H₂O)₅]²⁺", "spin": "singlet", "shape": "pentagonal bipyramidal", "donors": {"H₂O": 5, "OH": 2}, "free_energy_above_it_with_no_outer_waters_kJ_per_mol": {"ωB97M-V": -6.2, "PBE0-D3(BJ)": -12.3, "r²SCAN-D4": -5.9, "LC-ωPBE-D3(BJ)": -12.0}}, {"form": "[Zr(OH)₂(H₂O)₄]²⁺", "spin": "singlet", "shape": "octahedral", "donors": {"H₂O": 4, "OH": 2}, "free_energy_above_it_with_no_outer_waters_kJ_per_mol": {"ωB97M-V": -8.0, "PBE0-D3(BJ)": -19.2, "r²SCAN-D4": -4.3, "LC-ωPBE-D3(BJ)": -20.5}}], "forms_compared_with_outer_waters": {"about": "Each is from its own search, and as DFT left it. Their free energies are by ωB97M-V and the learned potential's vibrations, and are unsure by about 10 kJ/mol. ", "forms": [{"form": "[Zr(OH)₂(H₂O)₆]²⁺", "spin": "singlet", "shape": "dodecahedral", "donors": {"H₂O": 6, "OH": 2}, "free_energy_kJ_per_mol": 0}, {"form": "[Zr(OH)₂(H₂O)₅]²⁺", "spin": "singlet", "shape": "capped trigonal prismatic", "donors": {"H₂O": 5, "OH": 2}, "free_energy_kJ_per_mol": 5}]}, "its_clusters_with_outer_waters": [{"hydrogen_bonds_given_to_the_outer_waters": 10, "hydrogen_bonds_taken_from_them": 3, "ωB97M-V_charge_on_them_e": 0.53, "B3LYP-D4_bonds_to_the_centre_Å": {"OH": [2.053, 2.084], "H₂O": [2.242, 2.257, 2.299, 2.326, 2.329, 2.366]}, "ωB97M-V_chemical_potential_less_that_with_no_outer_waters_kJ_per_mol": -45.2}, {"hydrogen_bonds_given_to_the_outer_waters": 12, "hydrogen_bonds_taken_from_them": 3, "ωB97M-V_charge_on_them_e": 0.61, "B3LYP-D4_bonds_to_the_centre_Å": {"OH": [2.061, 2.082], "H₂O": [2.25, 2.255, 2.301, 2.322, 2.337, 2.343]}, "ωB97M-V_chemical_potential_less_that_with_no_outer_waters_kJ_per_mol": -49.7}]}, {"species": "C₆H₈O₇", "spin": "singlet", "the_ligands'_movable_protons_are_on": {"alcohol O": 1, "carboxyl O (like atom 4)": 2, "carboxyl O (like atom 2)": 1}, "most_positive_proton": {"on": "O", "ωB97M-V_charge_e": 0.437, "B3LYP-D4_bond_length_Å": 0.977}, "ωB97M-V_most_negative_donor's_charge_e": -0.63, "ωB97M-V_levels_eV": {"highest filled": -10.718, "lowest empty": 0.805}, "ωB97M-V_dipole_D": 6.27, "ωB97M-V_SMD_solvation_energy_kJ_per_mol": -93.7, "B3LYP-D4_zero_point_energy_kJ_per_mol": 398.0, "symmetry_number": 1, "searched": {"relaxations by the learned potential": 528, "constitutions ranked by DFT": 5, "forms that DFT began to relax": 12}, "other_forms": [{"form": "C₆H₈O₇", "spin": "singlet", "the_ligands'_movable_protons_are_on": {"alcohol O": 1, "carboxyl O (like atom 4)": 2, "carboxyl O (like atom 2)": 1}, "conformation": "closed by a hydrogen bond from an acidic OH to another of its oxygens", "free_energy_above_it_with_no_outer_waters_kJ_per_mol": {"ωB97M-V": 4.2, "PBE0-D3(BJ)": 1.1, "r²SCAN-D4": 2.1, "LC-ωPBE-D3(BJ)": 2.2}}], "forms_compared_with_outer_waters": {"about": "Each is from its own search, and as DFT left it. Their free energies are by ωB97M-V and the learned potential's vibrations, and are unsure by about 10 kJ/mol. ", "forms": [{"form": "C₆H₈O₇", "spin": "singlet", "the_ligands'_movable_protons_are_on": {"alcohol O": 1, "carboxyl O (like atom 4)": 2, "carboxyl O (like atom 2)": 1}, "free_energy_kJ_per_mol": 0}, {"form": "C₆H₈O₇", "spin": "singlet", "the_ligands'_movable_protons_are_on": {"alcohol O": 1, "carboxyl O (like atom 4)": 2, "carboxyl O (like atom 2)": 1}, "conformation": "closed by a hydrogen bond from an acidic OH to another of its oxygens", "free_energy_kJ_per_mol": 3}]}, "its_clusters_with_outer_waters": [{"hydrogen_bonds_given_to_the_outer_waters": 3, "hydrogen_bonds_taken_from_them": 6, "ωB97M-V_charge_on_them_e": 0.13, "ωB97M-V_chemical_potential_less_that_with_no_outer_waters_kJ_per_mol": -11.0}, {"hydrogen_bonds_given_to_the_outer_waters": 3, "hydrogen_bonds_taken_from_them": 5, "ωB97M-V_charge_on_them_e": 0.15, "ωB97M-V_chemical_potential_less_that_with_no_outer_waters_kJ_per_mol": -15.3}, {"hydrogen_bonds_given_to_the_outer_waters": 3, "hydrogen_bonds_taken_from_them": 6, "ωB97M-V_charge_on_them_e": 0.14, "ωB97M-V_chemical_potential_less_that_with_no_outer_waters_kJ_per_mol": -0.6}]}, {"species": "[Zr(C₆H₆O₇)(H₂O)₅]²⁺", "spin": "singlet", "coordination_number": 8, "shape": "square antiprismatic", "bonds_to_the_centre": [{"donor": "alcohol O of C₆H₆O₇", "B3LYP-D4_lengths_Å": [2.01], "ωB97M-V_bond_orders": [0.8]}, {"donor": "carboxyl O (like atom 2) of C₆H₆O₇", "B3LYP-D4_lengths_Å": [2.143], "ωB97M-V_bond_orders": [0.53]}, {"donor": "carboxyl O (like atom 4) of C₆H₆O₇", "B3LYP-D4_lengths_Å": [2.321], "ωB97M-V_bond_orders": [0.32]}, {"donor": "H₂O", "B3LYP-D4_lengths_Å": [2.236, 2.26, 2.285, 2.288, 2.304], "ωB97M-V_bond_orders": [0.4, 0.37, 0.35, 0.35, 0.34]}], "ωB97M-V_charges_e": {"Zr": 1.8, "C₆H₆O₇": -0.82, "H₂O, on average": 0.2}, "the_ligands'_movable_protons_are_on": {"carboxyl O (like atom 4)": 2}, "most_positive_proton": {"on": "O", "ωB97M-V_charge_e": 0.446, "B3LYP-D4_bond_length_Å": 0.972}, "ωB97M-V_levels_eV": {"highest filled": -10.057, "lowest empty": 0.343}, "ωB97M-V_dipole_D": 23.34, "ωB97M-V_SMD_solvation_energy_kJ_per_mol": -927.6, "B3LYP-D4_zero_point_energy_kJ_per_mol": 669.4, "symmetry_number": 0.5, "searched": {"relaxations by the learned potential": 308, "constitutions ranked by DFT": 32, "forms that DFT began to relax": 9}, "B3LYP-D4_harmonic_wavenumbers_cm⁻¹": "35 42 60 72 89 93 99 125 133 136 139 150 167 167 177 187 202 204 211 221 229 242 257 263 272 274 288 300 306 309 336 344 348 355 376 390 401 416 433 492 496 536 568 577 582 591 598 602 623 631 657 666 700 711 825 860 882 885 932 935 940 1083 1092 1176 1188 1206 1216 1263 1294 1318 1354 1371 1379 1423 1453 1556 1560 1563 1581 1585 1666 1698 1724 3058 3070 3121 3125 3327 3664 3687 3731 3734 3734 3739 3778 3808 3810 3816 3827", "B3LYP-D4_atoms_Å": "Zr 0.000 0.000 0.000; O 1.481 -0.272 -1.332; C 2.467 -1.236 -1.081; C 3.603 -0.571 -0.276; C 3.118 0.155 0.948; O 1.934 0.387 1.223; O 4.081 0.559 1.741; C 3.014 -1.802 -2.388; C 1.988 -2.510 -3.236; O 0.800 -2.640 -2.975; O 2.520 -3.014 -4.345; C 1.843 -2.350 -0.195; O 0.762 -1.960 0.410; O 2.360 -3.453 -0.058; H 4.377 -1.292 0.027; H 4.099 0.183 -0.910; H 3.837 -2.508 -2.196; H 3.440 -0.984 -2.991; O -0.430 1.353 1.795; O 0.522 2.062 -0.762; O -1.510 -1.176 1.248; O -2.045 0.983 -0.398; O -1.006 -1.084 -1.677; H 3.718 1.052 2.504; H 1.829 -3.456 -4.876; H 0.324 1.566 2.370; H -1.187 1.169 2.375; H -0.100 2.805 -0.832; H 1.162 2.130 -1.490; H -1.453 -2.145 1.214; H -2.452 -0.939 1.201; H -2.361 0.990 -1.318; H -2.202 1.876 -0.049; H -1.832 -1.572 -1.528; H -0.374 -1.684 -2.152", "its_clusters_with_outer_waters": [{"hydrogen_bonds_given_to_the_outer_waters": 9, "hydrogen_bonds_taken_from_them": 3, "ωB97M-V_charge_on_them_e": 0.72, "B3LYP-D4_bonds_to_the_centre_Å": {"alcohol O of C₆H₆O₇": [2.066], "carboxyl O (like atom 2) of C₆H₆O₇": [2.163], "carboxyl O (like atom 4) of C₆H₆O₇": [2.326], "H₂O": [2.232, 2.24, 2.253, 2.261, 2.289]}, "ωB97M-V_chemical_potential_less_that_with_no_outer_waters_kJ_per_mol": -53.2}], "the_first_cluster's_B3LYP-D4_atoms_Å": "Zr 0.000 0.000 0.000; O 1.557 -0.235 -1.337; C 2.533 -1.210 -1.086; C 3.656 -0.575 -0.244; C 3.147 0.161 0.968; O 1.945 0.333 1.231; O 4.080 0.632 1.740; C 3.105 -1.746 -2.398; C 2.098 -2.435 -3.288; O 0.911 -2.597 -3.016; O 2.628 -2.871 -4.412; C 1.886 -2.344 -0.250; O 0.777 -1.994 0.318; O 2.420 -3.444 -0.116; H 4.402 -1.315 0.084; H 4.193 0.165 -0.860; H 3.923 -2.456 -2.206; H 3.545 -0.914 -2.969; O -0.456 1.014 1.945; O 0.534 2.135 -0.520; O -1.534 -1.274 1.048; O -2.018 0.971 -0.473; O -0.886 -0.954 -1.813; H 3.701 1.216 2.506; H 1.939 -3.325 -4.999; H 0.064 1.834 2.139; H -1.382 1.175 2.277; H -0.175 2.835 -0.562; H 1.091 2.251 -1.329; H -1.532 -2.218 0.826; H -2.487 -0.988 1.148; H -2.165 1.431 -1.345; H -2.372 1.576 0.197; H -1.800 -1.376 -1.807; H -0.249 -1.592 -2.219; O 1.105 3.222 2.129; H 1.226 3.149 1.163; H 0.715 4.097 2.282; O -2.341 2.404 -2.709; H -3.195 2.408 -3.166; H -1.690 1.955 -3.316; O -0.503 0.950 -4.002; H -0.617 0.244 -3.334; H 0.367 1.345 -3.778; O -4.052 -0.508 1.480; H -3.781 0.257 2.046; H -4.436 -0.105 0.685; O 0.944 -4.101 -6.010; H 0.060 -4.184 -5.615; H 0.800 -3.608 -6.834; O -1.367 4.003 -0.744; H -1.055 4.892 -0.973; H -1.775 3.632 -1.563; O 3.205 2.207 3.553; H 2.431 2.637 3.112; H 2.842 1.748 4.327; O -4.268 -3.160 0.432; H -3.698 -3.817 0.861; H -4.249 -2.384 1.026; O -2.929 1.591 2.779; H -3.101 2.429 2.269; H -3.042 1.809 3.717; O -3.235 -2.120 -1.903; H -3.586 -2.504 -1.061; H -3.932 -1.526 -2.220; O -3.279 3.766 1.243; H -2.598 3.888 0.538; H -4.128 3.759 0.776; O 1.886 1.877 -2.849; H 1.973 0.996 -2.390; H 2.779 2.156 -3.097"}], "run_times": ["a search by a learned potential (OrbMol-v2, with a cheap continuum), with single points by B3LYP-D4 in C-PCM water in PySCF, 2 runs (3 to 26 atoms): 18 to 331 s each on 8 vCPUs (AMD EPYC).", "relaxation of the likeliest forms by B3LYP-D4 in C-PCM water, in PySCF, 4 runs (20 to 26 atoms): 245 to 623 s each on 8 vCPUs (AMD EPYC, Intel Xeon).", "a search by a learned potential (OrbMol-v2, with a cheap continuum), with single points and forces by B3LYP-D4 in C-PCM water in PySCF (26 atoms): 395 s on 8 vCPUs (AMD EPYC).", "relaxation of the likeliest forms by B3LYP-D4 in C-PCM water, in PySCF (3 atoms): 17 s on 4 vCPUs (AMD EPYC).", "vibrations by B3LYP-D4 in C-PCM water, in PySCF (3 atoms): 5 s on 4 vCPUs (AMD EPYC).", "def2-TZVPD single points in PySCF, in four functionals in SMD water, and in ωB97M-V also in C-PCM and a vacuum, 13 runs (3 to 23 atoms): 11 to 1,113 s each on 4 vCPUs (AMD EPYC, Intel Xeon).", "vibrations by B3LYP-D4 in C-PCM water, in PySCF, 6 runs (17 to 23 atoms): 236 to 570 s each on 16 vCPUs (AMD EPYC, Intel Xeon).", "a search of outer waters by a learned potential (OrbMol-v2, with a cheap continuum), 11 runs (56 to 71 atoms): 570 to 2,213 s each on 32 vCPUs (AMD EPYC, Intel Xeon).", "relaxation with outer waters by B3LYP-D4 in C-PCM water, in PySCF, 14 runs (56 to 59 atoms): 641 to 1,920 s each on 16 vCPUs (AMD EPYC, Intel Xeon).", "a search of outer waters by a learned potential (OrbMol-v2, with a cheap continuum), with a closed-shell stand-in for the centre, 5 runs (56 to 71 atoms): 1,024 to 2,894 s each on 32 vCPUs (AMD EPYC, Intel Xeon).", "def2-TZVPD single points in PySCF, in three functionals in SMD water, 8 runs (57 to 59 atoms): 830 to 1,025 s each on 32 vCPUs (AMD EPYC, Intel Xeon).", "def2-TZVPD single points in PySCF, in three functionals in SMD water, 2 runs (56 atoms): 1,069 to 1,164 s each on 16 vCPUs (AMD EPYC).", "vibrations with outer waters by B3LYP-D4 in C-PCM water, in PySCF, 20 runs (57 to 71 atoms): 1,590 to 4,758 s each on 32 vCPUs (AMD EPYC, Intel Xeon).", "a search by a learned potential (OrbMol-v2, with a cheap continuum), with single points by B3LYP-D4 in C-PCM water in PySCF (21 atoms): 308 s on 16 vCPUs (AMD EPYC).", "a search by a learned potential (OrbMol-v2, with a cheap continuum), with single points and forces by B3LYP-D4 in C-PCM water in PySCF, 2 runs (21 to 41 atoms): 368 to 2,442 s each on 16 vCPUs (AMD EPYC).", "relaxation of the likeliest forms by B3LYP-D4 in C-PCM water, in PySCF (41 atoms): 2,379 s on 16 vCPUs (AMD EPYC).", "def2-TZVPD single points in PySCF, in four functionals in SMD water, and in ωB97M-V also in C-PCM and a vacuum, 4 runs (35 to 41 atoms): 837 to 1,506 s each on 16 vCPUs (AMD EPYC).", "vibrations by B3LYP-D4 in C-PCM water, in PySCF (35 atoms): 1,479 s on 32 vCPUs (AMD EPYC).", "relaxation with outer waters by B3LYP-D4 in C-PCM water, in PySCF, 2 runs (71 atoms): 1,393 to 1,433 s each on 32 vCPUs (AMD EPYC).", "def2-TZVPD single points in PySCF, in three functionals in SMD water (71 atoms): 1,407 s on 60 vCPUs (Intel Xeon)."]}